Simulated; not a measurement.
{"formula": "Y7AsP5", "space_group": "Cmcm", "property": "magnetic ground state among collinear orders", "method": {"name": "r²SCAN", "program": "dft", "known_error": "On metals with no moment on V to Ni or in an f shell in our tests, it told rightly whether a magnet has a net moment or is an antiferromagnet in 4 of 7, gave moments to 7 of 18 that have no magnetic order, and made weak magnets' moments several times too large. Its competing phases and elements may have used any of our builds. Put on one zero, their energies agreed within 0.13 meV per atom in nine of ten, but about one magnetic run in fifty ended in another state."}, "notes": ["The moments are spins alone, and a site's is that within a sphere whose radius is about 0.4 of its atom's shortest bond.", "A label such as Y1 counts that element's sites, in the structure's order."], "caution": "Some of these results are doubtful; see the notes after them.", "values": {"magnetic_order": "antiferromagnetic", "kind_of_order_is_decided_in_this_method": true, "net_moment_μB_per_formula_unit": 0.0, "site_moments_μB": {"Y1": [0.07, -0.07], "Y2": [0.01, -0.01], "Y3": [0.06, -0.06], "P3": [0.01, -0.01]}, "list_of_orders": [{"order": "the ground state's order (spins opposed in none of the Y3–Y3 pairs at 4.00 Å, all of the Y1–Y3 pairs at 4.05 Å and all of the Y3–Y3 pairs at 8.71 Å)", "energy_meV_per_magnetic_atom": -7.0}, {"order": "spins opposed in none of the Y3–Y3 pairs at 4.00 Å, all of the Y1–Y3 pairs at 4.05 Å and half of the Y3–Y3 pairs at 8.71 Å", "energy_meV_per_magnetic_atom": -6.2}, {"order": "spins opposed in all of the Y3–Y3 pairs at 4.00 Å and half at 8.71 Å", "energy_meV_per_magnetic_atom": -3.0}, {"order": "parallel spins", "energy_meV_per_magnetic_atom": 0}]}, "structure": {"cell": {"a": 4.004, "b": 13.205, "c": 23.548}, "sites": [["Y", "4c", 0, 0.4551, 0.25], ["Y", "8f", 0, 0.0895, 0.6048], ["Y", "8f", 0, 0.1784, 0.1755], ["Y", "8f", 0, 0.3633, 0.5354], ["As", "4c", 0, 0.7976, 0.25], ["P", "4a", 0, 0, 0], ["P", "8f", 0, 0.273, 0.0737], ["P", "8f", 0, 0.4563, 0.6455]], "relaxed_in": "r²SCAN", "starting_structure": "a calculated one from the Alexandria database"}, "ground_state": {"method": "r²SCAN", "program": "dft", "energy_above_hull_meV_per_atom": 1}, "notes_on_the_results": {"notes": ["By their coarse meshes of k-points, the list's energies can be several meV off.", "Spins are parallel out to 4.00 Å, and opposed in all of the Y1–Y3 pairs at 4.05 Å and in none of the Y3–Y3 pairs at 5.32 Å. Each spin is spread over several atoms or lies between them. The spin density's absolute value adds up to 0.89 μB per formula unit, and the moments within atomic spheres, without their signs, to 0.23. The state that counts as parallel spins has a net moment of 0.83 μB per formula unit. DFT often gives a metal weak moments that the real one lacks, so this one's may not be real.", "This is the lowest state found from 19 collinear starts. The list's distances and energies, per magnetic atom, are from rougher runs with fewer k-points, on the structure relaxed from parallel spins. With the full k-points, and relaxed only where that promised a gain, this state lies 7.2 meV per magnetic atom below parallel spins. Relaxing this order promised next to no gain, so its structure is the one to which the parallel start relaxed. Most of the moment lies outside the spheres of the atoms that count as magnetic, so these energies aren't couplings between those atoms' spins. The list leaves out the starts that lost their opposed spins, or that were compared only on other k-points, and some higher states. The atoms that count as magnetic here are 3/7 of the Y."]}}